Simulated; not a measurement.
{"formula": "C8H8Br2O6", "space_group": "P2_1/c", "property": "Bader charges", "method": {"name": "r²SCAN+rVV10, with Bader's analysis of the density", "program": "our DFT code", "known_error": "In our tests on over 100 crystals, our DFT code's and VASP's mean charges of an element differed by 0.01 e in the median, and by about 0.3 e at most, in perchlorates, where our DFT code's match a calculation with all the electrons."}, "notes": ["Sites are numbered by element in the order of the structure's list, and are given only where an element's atoms differ by 0.05 e or more.", "A Bader charge is not an oxidation state: in a salt it's usually smaller, and in an alloy it also counts how the atoms share the space.", "Our own script averages the atoms' charges, and gives any maximum of the density on a bond between two like atoms of a non-metal or metalloid to those atoms.", "The remaining notes are on the crystal's structure and ground state.", "In a crystal of molecules, the gap in r²SCAN+rVV10 was typically 35 to 45% narrower than by G₀W₀ in our tests."], "caution": "The crystal's structure or ground state is in some doubt; see the notes after the results.", "structure": {"cell": {"a": 10.416, "b": 7.284, "c": 6.878, "beta": 94.88}, "sites": [["C", "4e", 0.0409, 0.1762, 0.4658], ["C", "4e", 0.0858, 0.6457, 0.9966], ["C", "4e", 0.129, 0.0321, 0.462], ["C", "4e", 0.2643, 0.0767, 0.4257], ["H", "4e", 0.0736, 0.1857, 0.9407], ["H", "4e", 0.3726, 0.2406, 0.2967], ["H", "4e", 0.4313, 0.6773, 0.1791], ["H", "4e", 0.4581, 0.664, 0.8309], ["O", "4e", 0.2769, 0.2282, 0.3267], ["O", "4e", 0.3561, 0.5198, 0.9847], ["O", "4e", 0.4964, 0.7698, 0.7722], ["Br", "4e", 0.1916, 0.6431, 0.4874]], "relaxed_in": "r²SCAN+rVV10", "starting_structure": "a measured one from the Crystallography Open Database"}, "values": {"mean_charges_e": {"C": 0.42, "H": 0.51, "O": -1.24, "Br": -0.03}, "charges_of_unlike_sites_e": {"C1": 0.04, "C2": -0.08, "C3": 0.03, "C4": 1.71, "H1": 0.12, "H2": 0.67, "H3": 0.63, "H4": 0.63}, "mean_basin_volumes_Å3": {"C": 8.6, "H": 2.6, "O": 17.1, "Br": 31.8}}, "ground_state": {"method": "r²SCAN+rVV10", "program": "our DFT code", "energy_above_hull_meV_per_atom": 161, "magnetic_order": "none"}, "notes_on_the_results": {"notes": ["The remaining notes are on the crystal's structure and ground state.", "The crystal's relaxation moved far from the starting structure.", "Its volume ends 7% smaller than in the measured structure from which it began. The calculation leaves out thermal and zero-point expansion."]}, "run_times": {"this_property": ["Our DFT code, r²SCAN+rVV10 single point with Bader charges (48 atoms, 90 k-points): 35 s on 16 vCPUs (Intel Xeon)."]}}